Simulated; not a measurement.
{"formula": "Pd12Cu3Al", "space_group": "P4/mmm", "property": "Bader charges", "method": {"name": "r²SCAN, with Bader's analysis of the density", "program": "our DFT code", "known_error": "In our tests on over 100 crystals, our DFT code's and VASP's mean charges of an element differed by 0.01 e in the median, and by about 0.3 e at most, in perchlorates, where our DFT code's match a calculation with all the electrons."}, "notes": ["Sites are numbered by element in the order of the structure's list, and are given only where an element's atoms differ by 0.05 e or more.", "A Bader charge is not an oxidation state: in a salt it's usually smaller, and in an alloy it also counts how the atoms share the space.", "Our own script averages the atoms' charges, and gives any maximum of the density on a bond between two like atoms of a non-metal or metalloid to those atoms.", "Electrons between the atoms, as in an electride, count as an atom's unless the density has a maximum there."], "structure": {"cell": {"a": 3.851, "c": 15.343}, "sites": [["Pd", "1a", 0, 0, 0], ["Pd", "1b", 0, 0, 0.5], ["Pd", "2g", 0, 0, 0.2491], ["Pd", "4i", 0, 0.5, 0.1243], ["Pd", "4i", 0, 0.5, 0.3749], ["Cu", "1c", 0.5, 0.5, 0], ["Cu", "2h", 0.5, 0.5, 0.2492], ["Al", "1d", 0.5, 0.5, 0.5]], "relaxed_in": "r²SCAN", "starting_structure": "a calculated one from the Alexandria database"}, "values": {"mean_charges_e": {"Pd": -0.23, "Cu": 0.31, "Al": 1.84}, "charges_of_unlike_sites_e": {"Pd1": -0.1, "Pd2": -0.55, "Pd3": -0.13, "Pd4": -0.11, "Pd5": -0.36}, "mean_basin_volumes_Å3": {"Pd": 15.6, "Cu": 11.2, "Al": 6.7}}, "ground_state": {"method": "r²SCAN", "program": "our DFT code", "energy_above_hull_meV_per_atom": 27, "magnetic_order": "none"}, "run_times": {"this_property": ["Our DFT code, r²SCAN single point with Bader charges (16 atoms, 864 k-points): 43 s on 16 vCPUs (Intel Xeon)."]}}